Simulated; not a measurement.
{"formula": "Sr3Ni2", "space_group": "Cmmm", "property": "magnetic ground state among collinear orders", "method": {"name": "r²SCAN", "program": "dft", "known_error": "On metals of V to Ni other than oxides and halides in our tests, it told rightly whether a magnet has a net moment or is an antiferromagnet in 82 of 96, made strong magnets' net moments 14% too large on average, and gave moments to 13 of 22 that have no magnetic order. Its competing phases and elements may have used any of our builds. Put on one zero, their energies agreed within 0.13 meV per atom in nine of ten, but about one magnetic run in fifty ended in another state."}, "notes": ["The moments are spins alone, and a site's is that within a sphere whose radius is about 0.4 of its atom's shortest bond.", "Moments that are too large can reverse the polarisation's sign, as they do in iron.", "In our tests r²SCAN made most magnetic metals' net moments too large, a few by over half. A weak moment can be several times too large, and even a large one may not be real."], "caution": "Some of these results are doubtful; see the notes after them.", "structure": {"cell": {"a": 4.185, "b": 17.007, "c": 4.446}, "sites": [["Sr", "2a", 0, 0, 0], ["Sr", "4j", 0, 0.341, 0.5], ["Ni", "4i", 0, 0.2223, 0]], "relaxed_in": "r²SCAN", "starting_structure": "a calculated one from the Alexandria database"}, "values": {"magnetic_order": "ferromagnetic", "kind_of_order_is_decided_in_this_method": false, "net_moment_μB_per_formula_unit": 0.28, "magnetisation_T": 0.021, "site_moments_μB": {"Ni": 0.26}, "spin_polarisation_at_fermi_level_percent": -30, "list_of_orders": [{"order": "parallel spins", "energy_meV_per_magnetic_atom": 0}, {"order": "spins opposed in all of the Ni–Ni pairs at 4.45 Å and none at 7.56 Å", "energy_meV_per_magnetic_atom": 1.4}, {"order": "spins opposed in none of the Ni–Ni pairs at 4.45 Å and all at 7.56 Å", "energy_meV_per_magnetic_atom": 2.5}, {"order": "no moments", "energy_meV_per_magnetic_atom": 2.8}]}, "ground_state": {"method": "r²SCAN", "program": "dft", "energy_above_hull_meV_per_atom": 88}, "notes_on_the_results": {"notes": ["By their coarse meshes of k-points, the list's energies can be several meV off.", "The polarisation is averaged over about 0.1 eV, and is negative since it favours the minority spin.", "The magnetic order is undecided, since the lowest states are too close to rank with confidence. The values are for one of them. DFT often gives a metal weak moments that the real one lacks, so this one's may not be real.", "This is the lowest state found from 13 collinear starts. The list's distances and energies, per Ni, are from rougher runs with fewer k-points, on the structure relaxed from parallel spins. With the full k-points, and relaxed only where that promised a gain, the best other state lies 1.4 meV per Ni higher. The list leaves out further states, from +3.5 up."]}}